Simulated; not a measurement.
{"formula": "BaIr4Ge6", "space_group": "Fmm2", "property": "Mössbauer parameters", "of": {"nucleus": "193Ir"}, "method": {"name": "r²SCAN", "program": "dft", "known_error": "These runs use's own PAW data, which differ from the ground state's."}, "notes": ["Spin–orbit coupling is left out, which can move the gradients at and beside Ir. In our tests it moved some heavy elements' by next to nothing, and Bi's in Bi₂Se₃ by over half."], "values": {"sites": {"Ir1": {"isomer_shift_mm_per_s": -0.17, "quadrupole_splitting_mm_per_s": 1.93, "Vzz_1e21_V_per_m2": 12.0, "asymmetry": 0.48, "Vzz_axis": "along a"}, "Ir2": {"isomer_shift_mm_per_s": -0.59, "quadrupole_splitting_mm_per_s": 2.09, "Vzz_1e21_V_per_m2": 13.1, "asymmetry": 0.47, "Vzz_axis": "along b"}}, "mean_isomer_shift_mm_per_s": -0.38}, "structure": {"cell": {"a": 9.22, "b": 9.957, "c": 8.94}, "sites": [["Ba", "4a", 0, 0, 0], ["Ir", "8c", 0, 0.1801, 0.4172], ["Ir", "8d", 0.1648, 0, 0.5996], ["Ge", "8b", 0.25, 0.25, 0.0016], ["Ge", "8c", 0, 0.1793, 0.6998], ["Ge", "8d", 0.1693, 0, 0.3145]], "relaxed_in": "r²SCAN", "starting_structure": "a calculated one from the Alexandria database"}, "ground_state": {"method": "r²SCAN", "program": "dft", "energy_above_hull_meV_per_atom": 58, "magnetic_order": "none"}, "notes_on_the_results": {"notes": ["The parameters are for atoms at rest. Velocities are for the γ ray of 73 keV. The splitting has the sign of eQVzz, for the ground level's tabulated quadrupole moment Q of +751 mb (Stone, IAEA, INDC(NDS)-0833, 2021). A site's number counts its element's sites in the structure's order.", "By Löwdin's projections in the DFT code, Ir1's d orbitals hold 8.04 electrons, and dxy + dx²−y² − (dxz + dyz)/2 − dz² is +0.10, with z along the axis of Vzz; Ir2's d orbitals hold 8.05 electrons, and dxy + dx²−y² − (dxz + dyz)/2 − dz² is +0.10, with z along the axis of Vzz. These counts move charge from anions to cations, so they compare only between sites with like neighbours, and to about 0.03 electron. A positive imbalance makes Vzz more positive, but uneven p orbitals, which aren't counted, often outweigh it.", "The isomer shift is against Ir metal, from the density at the nucleus by a straight line that is fitted to the measured shifts of 7 sites. So few sites make the known error itself unsure, and five of them are complex ions, which we calculated in salts of our own choice."]}, "run_times": {"this_property": ["r²SCAN single point with electric field gradients (11 atoms, 10×10×10 k-mesh): 50 s on 4 vCPUs (Intel Xeon).", "r²SCAN single point with electric field gradients on a coarser k-mesh as a check (11 atoms, 432 k-points): 76 s on 4 vCPUs (Intel Xeon).", "r²SCAN single point (11 atoms, 432 k-points): 1.7 min on 4 vCPUs (Intel Xeon).", "Together these used 15 vCPU-minutes."]}}